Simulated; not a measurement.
{"formula": "C14H12N2O6", "space_group": "P2_1/c", "property": "band gap", "method": {"name": "HSE06, without phonons or spin–orbit coupling, but for the values that name the coupling", "program": "dft", "known_error": ""}, "notes": ["HSE06's band edges were sought on its k-mesh, at points where the ground state's bands lie at or near their edges, and where its own levels pointed to a narrower gap. So a place that symmetry doesn't fix is usually taken from those bands, and is only rough.", "Coordinates of k are in the reciprocal axes of the conventional cell."], "structure": {"cell": {"a": 9.017, "b": 7.024, "c": 12.988, "beta": 129.49}, "sites": [["C", "4e", 0.001, 0.0357, 0.1984], ["C", "4e", 0.029, 0.2086, 0.9469], ["C", "4e", 0.1129, 0.0865, 0.9111], ["C", "4e", 0.167, 0.7044, 0.6245], ["C", "4e", 0.1981, 0.0364, 0.2719], ["C", "4e", 0.2791, 0.5817, 0.7336], ["C", "4e", 0.3951, 0.527, 0.4534], ["H", "4e", 0.0625, 0.6299, 0.2734], ["H", "4e", 0.1216, 0.1982, 0.5319], ["H", "4e", 0.2346, 0.7047, 0.0975], ["H", "4e", 0.2894, 0.1273, 0.3582], ["H", "4e", 0.3344, 0.5041, 0.3499], ["H", "4e", 0.3766, 0.676, 0.4681], ["O", "4e", 0.3054, 0.0957, 0.9873], ["O", "4e", 0.4162, 0.5079, 0.0832], ["O", "4e", 0.4488, 0.1494, 0.74], ["N", "4e", 0.4842, 0.5741, 0.8082]], "relaxed_in": "r²SCAN+rVV10", "starting_structure": "a measured one from the Crystallography Open Database"}, "values": {"band_gap_eV": 3.5, "gap_type": "indirect", "valence_top_at": "Γ", "conduction_bottom_at": "zone-boundary point k = (0.5, 0, 0)", "least_direct_gap_eV": 3.54, "least_direct_gap_at": "near k = (0, 0, 0.33)", "band_gap_with_spin_orbit_eV": 3.5}, "ground_state": {"method": "r²SCAN+rVV10", "program": "dft", "energy_above_hull_meV_per_atom": 428, "band_gap_eV": 2.66, "magnetic_order": "none"}, "notes_on_the_results": {"notes": ["Spin–orbit coupling doesn't change the gap in r²SCAN on this structure, and so is taken not to change HSE06's.", "The remaining notes are on the crystal's structure and ground state.", "Its volume ends 8% smaller than in the measured structure from which it began. The calculation leaves out thermal and zero-point expansion."]}, "run_times": {"this_property": ["HSE06 single point with band energies (68 atoms, 18 k-points, bands at 8 k-points): 75 s on 32 vCPUs (Intel Xeon).", "r²SCAN single point, 2 runs (68 atoms): 10 s (18 k-points) and 26 s (72 k-points) on 16 vCPUs (Intel Xeon).", "r²SCAN single point with band energies, 2 runs (68 atoms, 18 k-points): 26 s (bands at 69 k-points) and 32 s (bands at 33 k-points) on 16 vCPUs (Intel Xeon).", "r²SCAN+SOC single point with band energies (68 atoms, 18 k-points, with a search for the band edges over many further k-points): 24 s on 16 vCPUs (Intel Xeon).", "Together these used 71 vCPU-minutes.", "Of these, the runs added for a study of the band edges with spin–orbit coupling (methods run: r²SCAN, r²SCAN+SOC) used 31 vCPU-minutes.", "A calculation may also rest on runs that weren't added for it."]}}